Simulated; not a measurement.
{"formula": "NiReF6", "space_group": "R-3", "property": "effective masses", "method": {"name": "r²SCAN+U without spin–orbit coupling or phonons, as the bare bands' conductivity masses, averaged over each edge's carriers at 300 K", "program": "The DFT code and BoltzTraP2 26.3.1"}, "notes": ["A carrier's mass is the harmonic mean over directions.", "The distance to the next band is the least at one k-point, among the states within 0.1 eV of the edge.", "A density-of-states mass is that of one band with both spins which would hold as many carriers.", "Spin–orbit coupling on its heavy atoms can change the masses markedly.", "The moments are held in their order, which a real crystal may have lost at 300 K. Another order, even of nearly the same energy, can halve or double a heavy mass.", "These masses can depend strongly on the U, and with the same U two codes differed by a quarter in one of our tests. Real carriers in such a crystal may hop as small polarons, which are left out.", "Coordinates of k are in the reciprocal axes of the conventional cell.", "The remaining notes are on the crystal's structure and ground state.", "With spin–orbit coupling a gap in r²SCAN+U is usually too narrow, so it needn't be nearer the real one than the gap without.", "The magnetic orders were compared without spin–orbit coupling, which is strong on Re, and can change which is lowest.", "r²SCAN+U can choose the wrong magnetic order, or give one to a crystal that really has none."], "caution": "Some of these results are doubtful; see the notes after them.", "structure": {"cell": {"a": 5.013, "c": 13.819}, "sites": [["Ni", "3a", 0, 0, 0], ["Re", "3b", 0, 0, 0.5], ["F", "18f", 0.0044, 0.3611, 0.2491]], "relaxed_in": "r²SCAN+U (U = 2.4 eV on Ni)", "starting_structure": "a calculated one, made by putting other elements into a structure from the Materials Project or the Crystallography Open Database and relaxing it with the learned potential PET-OMat"}, "values": {"electron_mass_mₑ": 9.1, "electron_masses_by_direction_mₑ": {"in the ab plane": 7.4, "along c": 17}, "electron_density_of_states_mass_mₑ": 9.6, "effective_density_of_conduction_states_at_300_K_per_cm3": 7.5e+20, "conduction_bottom_at": "zone-boundary point k = (0, 0.5, 1)", "distance_to_the_next_conduction_band_of_its_spin_eV": 0.01, "distance_to_the_conduction_bottom_of_the_other_spin_eV": 0.36, "hole_mass_mₑ": 24, "hole_masses_by_direction_mₑ": {"in the ab plane": 30, "along c": 17}, "hole_density_of_states_mass_mₑ": 19, "effective_density_of_valence_states_at_300_K_per_cm3": 2e+21, "valence_top_at": "zone-boundary point k = (0, 0.5, 1)", "distance_to_the_next_valence_band_of_its_spin_eV": 0.0, "distance_to_the_valence_top_of_the_other_spin_eV": 2.69}, "ground_state": {"method": "r²SCAN+U", "program": "dft", "energy_above_hull_meV_per_atom": 0, "magnetic_order": "ferrimagnetic"}, "notes_on_the_results": {"notes": ["The remaining notes are on the crystal's structure and ground state.", "The crystal has moments on Re, which has no U, and in our tests on such compounds the gap in r²SCAN+U was typically a third of HSE06's."], "on_the_method": {"known_error": "We have no test on magnets or on bands as narrow as its electrons' and holes', whose masses depend strongly on the functional and the U, and whose real carriers often hop as small polarons."}}, "run_times": {"this_property": ["r²SCAN+U single point with band energies, 4 runs (8 atoms, 432 k-points, spin-polarised): from 7 s (bands at 90 k-points) to 14 s (bands at 320 k-points) on 16 vCPUs (AMD EPYC), summing to 44 s.", "BoltzTraP2, band interpolation and Boltzmann transport (8 atoms, 8 bands, 351 irreducible k-points): 7 s on 4 vCPUs (AMD EPYC).", "Together these used 12 vCPU-minutes."]}}